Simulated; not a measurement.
{"formula": "TiFe6Al5", "space_group": "C2/m", "property": "magnetic ground state among collinear orders", "method": {"name": "r²SCAN", "program": "dft", "known_error": "On metals of V to Ni other than oxides and halides in our tests, it told rightly whether a magnet has a net moment or is an antiferromagnet in 82 of 96, made strong magnets' net moments 14% too large on average, and gave moments to 13 of 22 that have no magnetic order. Its competing phases and elements may have used any of our builds. Put on one zero, their energies agreed within 0.13 meV per atom in nine of ten, but about one magnetic run in fifty ended in another state."}, "notes": ["The moments are spins alone, and a site's is that within a sphere whose radius is about 0.4 of its atom's shortest bond.", "A label such as Fe1 counts that element's sites, in the structure's order.", "r²SCAN puts the magnetic metals Cr, Fe and Co too low in energy beside many of their compounds, so one that has been made can seem unstable, most of all where that element is among its competing phases.", "Plain r²SCAN's moments in the antiferromagnetic metals that we tested were about right where the measured ones are large, but 1 to 2 μB too high where those are about 2 μB or less. Plain r²SCAN also gives moments, small or large, to many metals that have no magnetic order."], "caution": "Some of these results are doubtful; see the notes after them.", "values": {"magnetic_order": "antiferromagnetic", "kind_of_order_is_decided_in_this_method": true, "net_moment_μB_per_formula_unit": 0.0, "site_moments_μB": {"Fe1": [0.34, -0.34], "Fe2": [2.03, -2.03]}, "list_of_orders": [{"order": "spins opposed in none of the Fe2–Fe2 pairs at 2.73 Å, none at 2.93 Å, none of the Fe1–Fe1 pairs at 2.94 Å and all of the Fe1–Fe2 pairs at 2.98 Å", "energy_meV_per_magnetic_atom": 0}, {"order": "spins opposed in none of the Fe2–Fe2 pairs at 2.73 Å, none at 2.93 Å, all of the Fe1–Fe1 pairs at 2.94 Å and half of the Fe1–Fe2 pairs at 2.98 Å", "energy_meV_per_magnetic_atom": 1.3}, {"order": "spins opposed in all of the Fe2–Fe2 pairs at 2.73 Å, none at 2.93 Å, none of the Fe1–Fe1 pairs at 2.94 Å and all of the Fe1–Fe2 pairs at 2.98 Å", "energy_meV_per_magnetic_atom": 16.6}, {"order": "the ground state's order (spins opposed in half of the Fe2–Fe2 pairs at 2.73 Å, none at 2.93 Å, none of the Fe1–Fe1 pairs at 2.94 Å and half of the Fe1–Fe2 pairs at 2.98 Å)", "energy_meV_per_magnetic_atom": 25}]}, "structure": {"cell": {"a": 12.657, "b": 5.89, "c": 4.091, "beta": 104.71}, "sites": [["Ti", "2a", 0, 0, 0], ["Fe", "4h", 0, 0.2506, 0.5], ["Fe", "8j", 0.1763, 0.2509, 0.1409], ["Al", "2b", 0, 0.5, 0], ["Al", "4i", 0.1587, 0, 0.6281], ["Al", "4i", 0.3421, 0, 0.37]], "relaxed_in": "r²SCAN", "starting_structure": "a calculated one from the Alexandria database"}, "ground_state": {"method": "r²SCAN", "program": "dft", "energy_above_hull_meV_per_atom": 71}, "notes_on_the_results": {"notes": ["By their coarse meshes of k-points, the list's energies can be several meV off.", "The crystal's relaxation began in space group Immm with 12 atoms in the primitive cell, and didn't keep that symmetry.", "Spins are parallel out to 2.96 Å, and opposed in all of the Fe2–Fe2 pairs at 3.05 Å and in none at 3.82 Å. That leaves out the Fe atoms with smaller moments.", "This is the lowest state found from 42 collinear starts. The list's distances and energies, per magnetic atom, are from rougher runs with fewer k-points, on one structure from earlier in the search, far from the final one. With the two compared states relaxed and with the full k-points, this state lies 60 meV per magnetic atom below the state whose large Fe spins are parallel. The order that is lowest in the list ends 75 meV per magnetic atom above this one. The list leaves out further states, from +17.0 up. The atoms that count as magnetic here are 2/3 of the Fe.", "This order ends lower than in the list, after a relaxation that strains the crystal by up to 3.7% and shifts atoms by up to 0.14 Å.", "A start with parallel spins that is relaxed from this order's structure ends 8.2 meV per magnetic atom above it. So the larger difference holds a change of structure, and isn't only a coupling of the spins."]}}